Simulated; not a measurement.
{"formula": "Mg2HfS4", "space_group": "P4_122", "property": "band gap under pressure", "method": {"name": "r²SCAN, from cells of slightly less and more volume with the shape and atoms relaxed, at 0 K", "program": "dft", "known_error": "In our tests of r²SCAN on nine mostly stiff crystals without moments, the gap's dE/d ln V was on average 1.0 eV from the measured one and its dE/dP 7 meV per GPa, though a soft crystal's error per GPa can be many times that."}, "notes": ["The slopes leave out spin–orbit coupling, which can change them.", "The remaining notes are on the crystal's structure and ground state.", "The gap in r²SCAN is typically 20 to 30% too narrow, by our tests."], "structure": {"cell": {"a": 7.537, "c": 10.571}, "sites": [["Mg", "4a", 0, 0.2467, 0], ["Mg", "4c", 0.2493, 0.2493, 0.375], ["Hf", "4b", 0.5, 0.238, 0], ["S", "8d", 0.0178, 0.2537, 0.7546], ["S", "8d", 0.2569, 0.4846, 0.9907]], "relaxed_in": "r²SCAN", "starting_structure": "a calculated one from the Alexandria database"}, "values": {"gap_slope_with_pressure_meV_per_GPa": -18.1, "gap_slope_with_log_volume_eV": 1.31, "least_direct_gap_slope_with_log_volume_eV": 1.31, "hydrostatic_bulk_modulus_GPa": 72.6}, "ground_state": {"method": "r²SCAN", "program": "dft", "energy_above_hull_meV_per_atom": 17, "band_gap_eV": 2.14, "band_gap_with_spin_orbit_eV": 2.1, "magnetic_order": "none"}, "notes_on_the_results": {"notes": ["With 2% less and more volume (steps of 0.02 in ln V), and the shape and atoms relaxed, the pressure changes by +1.51 and −1.39 GPa, which is a bulk modulus of 72.6 GPa. Each 1% of volume changes a by 0.33% and c by 0.35%.", "The r²SCAN gap changes by −27 meV when squeezed and by +25 meV when stretched, so dE/d ln V is 1.31 eV and dE/dP is −18.1 meV per GPa.", "The gap stays direct, so the least direct gap has nearly the same slope."]}, "run_times": {"this_property": ["r²SCAN relaxation in a fixed cell, 7 runs (28 atoms, 64 k-points): from 17 s (2 steps) to 55 s (4 steps) on 16 vCPUs, summing to 3.9 min.", "r²SCAN single point with band energies, 3 runs (28 atoms, 3×3×3 k-mesh, bands at 21 k-points): 14 to 20 s each on 16 vCPUs, summing to 48 s.", "Together these used 75 vCPU-minutes."]}}